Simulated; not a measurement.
{"formula": "PdP3O9", "space_group": "P-1", "property": "lattice thermal conductivity", "of": {"temperature_K": 300}, "method": {"name": "the phonons' Boltzmann equation with three-phonon, four-phonon and isotope scattering but none by spins, and wave-like tunnelling between branches, on forces from r²SCAN", "program": "The DFT code, phono3py 4.13 and FourPhonon 1.3, with our own scripts for the force constants", "known_error": "In our test of r²SCAN near 300 K on 44 crystals that are bonded in three dimensions, it lay typically 13% above single crystals' measured values and 50% above polycrystals', and one in ten was off by a factor of 2. None of those was a metal or a magnet, or held hydrogen."}, "notes": ["The crystal is taken as perfectly ordered, and any mixing of its elements on one kind of site, as in a solid solution, would usually lower the conductivity, and greatly if their masses differ widely.", "The conductivity is a mean over directions, for the perfect lattice as it is at 0 K, whether or not that survives to this temperature.", "The force constants were fitted to the forces in 142 randomly displaced supercells, with Born charges found by perturbation theory with PBEsol+U, on the crystal as relaxed in that, with a U of 3.5 eV on Pd.", "The forces are those of the ferromagnetic state that was calculated, at 0 K. Heat that the spins carry is left out, and so is their scattering of phonons. That scattering would lower the lattice's part, above all where the spins are disordered. In our test at 300 K, MnF₂, MnO and MnTe, and NiO and Fe₂O₃ with a U, came out at 0.7 to 1.4 times their measured conductivities, but Cr₂O₃ at 3.4 times.", "The strongest bonds set the cubic forces' share, which says little of a loosely held atom.", "The carriers' medians are weighted by the heat that each mode carries, and that of the free path needn't be the product of the other two. These medians follow whichever modes still carry the heat, so more scattering can raise them.", "Branches are counted from the lowest at each wavevector.", "The phonons' mesh has 315 wavevectors, and a listed mode's share of the heat is that of all its equivalent wavevectors together. The modes nearest Γ also stand for the longer waves that the mesh misses, so their shares, and those of the lowest frequencies, depend on the mesh. The four-phonon rates are sampled at random, so the lifetime and share of a mode that is scattered mostly that way can be far off.", "Tunnelling between branches is in the conductivity, and is left out of the shares of the heat and of the medians.", "An element's sites are numbered in the order in which the structure lists them.", "The heat capacity and the diffusivity too are the vibrations' alone.", "Wavevectors q are in the reciprocal axes of the conventional cell.", "The remaining notes are on the crystal's structure and ground state.", "r²SCAN can choose the wrong magnetic order, or give one to a crystal that really has none."], "caution": "Some of these results are doubtful; see the notes after them.", "values": {"conductivity_W_per_m_K": 4.7, "conductivity_by_axis_W_per_m_K": {"a": 4.4, "b": 4.0, "c": 5.5}, "principal_conductivities_W_per_m_K": [3.9, 4.3, 5.8], "isotopically_pure_conductivity_W_per_m_K": 4.7, "conductivity_in_100_nm_grains_W_per_m_K": 3.2, "conductivity_by_axis_within_one_100_nm_grain_W_per_m_K": {"a": 2.9, "b": 3.1, "c": 3.6}, "frequency_below_which_heat_is_carried_in_100_nm_grains_cm-1": {"50%": 71, "90%": 260}, "percent_of_heat_by_the_lowest_three_branches_in_100_nm_grains": 54, "lattice_thermal_diffusivity_mm2_per_s": 2.5, "isochoric_heat_capacity_MJ_per_m3_K": 1.85, "heat_carriers": {"median_free_path_nm": 35, "median_speed_km_per_s": 2.8, "median_lifetime_ps": 11, "percent_of_heat_capacity_that_carries_half_the_heat": 0.9}, "frequency_below_which_heat_is_carried_cm-1": {"50%": 52, "90%": 204}, "percent_of_heat_by_frequency_cm-1": {"0 to 50": 46, "50 to 100": 29, "100 to 150": 10, "150 to 200": 5, "200 to 250": 3, "250 to 300": 2, "300 to 350": 1, "over 350": 4}, "percent_of_heat_by_branch": {"1": 19, "2": 24, "3": 25, "4": 5, "5": 4, "6": 3, "7 to 78": 22}, "modes_that_carry_the_most_heat": [{"branch": 3, "at": "q = (1/9, 0, 0)", "equivalent_wavevectors": 2, "frequency_cm-1": 34, "speed_km_per_s": 4.7, "lifetime_ps": 50, "percent_of_heat": 3.8}, {"branch": 3, "at": "q = (0, 0, 1/5)", "equivalent_wavevectors": 2, "frequency_cm-1": 31, "speed_km_per_s": 5.2, "lifetime_ps": 45, "percent_of_heat": 3.5}, {"branch": 1, "at": "q = (0, 0, 1/5)", "equivalent_wavevectors": 2, "frequency_cm-1": 22, "speed_km_per_s": 3.8, "lifetime_ps": 59, "percent_of_heat": 2.4}, {"branch": 2, "at": "q = (1/9, 0, 0)", "equivalent_wavevectors": 2, "frequency_cm-1": 26, "speed_km_per_s": 3.7, "lifetime_ps": 50, "percent_of_heat": 2.3}, {"branch": 2, "at": "q = (0, 0, 1/5)", "equivalent_wavevectors": 2, "frequency_cm-1": 24, "speed_km_per_s": 3.7, "lifetime_ps": 53, "percent_of_heat": 2.0}, {"branch": 2, "at": "q = (0, 1/7, 0)", "equivalent_wavevectors": 2, "frequency_cm-1": 25, "speed_km_per_s": 3.7, "lifetime_ps": 41, "percent_of_heat": 1.7}, {"branch": 3, "at": "q = (1/9, 0, −1/5)", "equivalent_wavevectors": 2, "frequency_cm-1": 52, "speed_km_per_s": 5.2, "lifetime_ps": 22, "percent_of_heat": 1.6}, {"branch": 3, "at": "q = (0, 1/7, −1/5)", "equivalent_wavevectors": 2, "frequency_cm-1": 40, "speed_km_per_s": 4.8, "lifetime_ps": 23, "percent_of_heat": 1.5}], "heat_capacity_weighted_anharmonic_linewidth_percent_of_frequency": 1.6, "cubic_forces_at_classical_thermal_displacements_percent_of_harmonic": 13, "four_phonon_percent_of_heat_carrying_phonons_scattering": 22, "tunnelling_percent_of_conductivity": 8}, "structure": {"cell": {"a": 5.101, "b": 6.981, "c": 10.373, "alpha": 100.08, "beta": 92.05, "gamma": 91.64}, "sites": [["Pd", "1a", 0, 0, 0], ["Pd", "1g", 0, 0.5, 0.5], ["P", "2i", 0.2518, 0.3091, 0.2321], ["P", "2i", 0.4563, 0.0499, 0.8212], ["P", "2i", 0.4811, 0.33, 0.637], ["O", "2i", 0.1022, 0.2686, 0.1024], ["O", "2i", 0.1035, 0.2916, 0.3525], ["O", "2i", 0.1659, 0.0711, 0.842], ["O", "2i", 0.1902, 0.3652, 0.6297], ["O", "2i", 0.3566, 0.865, 0.0696], ["O", "2i", 0.365, 0.6779, 0.4821], ["O", "2i", 0.3872, 0.5176, 0.2419], ["O", "2i", 0.4895, 0.8672, 0.3092], ["O", "2i", 0.4984, 0.1746, 0.2295]], "relaxed_in": "r²SCAN", "starting_structure": "a guess, made by putting other elements into another crystal's structure, and relaxing or resizing it with learned potentials"}, "ground_state": {"method": "r²SCAN", "program": "dft", "energy_above_hull_meV_per_atom": 0, "magnetic_order": "ferromagnetic", "kind_of_order_is_decided_in_this_method": false}, "notes_on_the_results": {"notes": ["Those differ slightly, which adds to the error of any difference between the runs, and can by itself fail a check.", "The direction of the lowest principal value lies 13° from b.", "The conductivity would be 30% higher without four-phonon scattering, and unchanged in the relaxation-time approximation.", "Our own correction for the longest sound waves, which phono3py's mesh samples poorly, gives 14% of the conductivity.", "The grains' walls are taken to scatter every phonon. The conductivity in grains includes 0.38 W/(m K) of tunnelling, which was calculated again with the walls' scattering added to the modes' widths. The values by axis within one grain include tunnelling.", "Tunnelling isn't calculated again for the mean values without four-phonon scattering and with one isotope of each element, but is held at 0.38 W/(m K).", "By the fitted force constants, the lowest optical mode at Γ is 72 cm⁻¹, with 63% of its kinetic energy on O (13% on O2) and 37% on P (17% on P1 and 13% on P2); and the lowest mode of the waves that double the cell, at q = (0, 1/2, 1/2), is 32 cm⁻¹, with 43% of its kinetic energy on O, 37% on Pd (26% on Pd2 and 12% on Pd1) and 20% on P. Under 40 cm⁻¹ the fit can be off by tens of cm⁻¹, and can hide a weak instability. A mode can be low because its atoms are heavy, so these shares needn't show which atom is held most loosely.", "A separate calculation of its harmonic spectrum, by frozen waves, found no imaginary mode at its own wavevectors.", "The remaining notes are on the crystal's structure and ground state.", "The magnetic order is undecided, since the lowest states are too close to rank with confidence.", "Without a U, the gap in r²SCAN of a compound with moments on an open d shell can be several times too narrow."]}, "run_times": {"this_property": ["Drawing of randomly displaced supercells: 4 s on 4 vCPUs (Intel Xeon).", "r²SCAN single point, 145 runs (spin-polarised): from 13 s (104 atoms, 4 k-points) to 1.7 min (130 atoms, 12 k-points) on 16 vCPUs, summing to 1.7 h.", "r²SCAN single point (130 atoms, 4 k-points, spin-polarised): 3.0 min on 16 vCPUs (AMD EPYC).", "PBEsol+U single point, 3 runs (26 atoms, spin-polarised): from 9 s (30 k-points) to 23 s (120 k-points) on 16 vCPUs (AMD EPYC), summing to 42 s.", "PBEsol+U search for the lowest filling of the orbitals (26 atoms, 8 k-points, spin-polarised, light settings): 62 s on 4 vCPUs (AMD EPYC).", "PBEsol+U relaxation (26 atoms, 30 k-points, spin-polarised, 8 steps): 19 s on 16 vCPUs (AMD EPYC).", "PBEsol+U single point with band energies, 2 runs (26 atoms, 120 k-points, spin-polarised): 38 s (bands at 38 k-points) and 45 s (bands at 114 k-points) on 16 vCPUs (AMD EPYC).", "PBEsol+U DFPT permittivity and Born charges with their ground state (26 atoms, 72 k-points, further k-points of its own for the field's response, spin-polarised): 1.8 min on 16 vCPUs (AMD EPYC).", "phono3py and FourPhonon, phonon Boltzmann transport with three-phonon scattering and randomly sampled four-phonon processes, after a fit of force constants to given forces (26 atoms, 315 three-phonon q-points): 40 min on 16 vCPUs (AMD EPYC).", "Together these used 41 vCPU-hours."]}}